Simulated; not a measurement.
{"material": "Pnma TiSi(001) on P-3m1 Ag₂F(01-11)", "family": "joints between two conductors", "design": {"substrate": "Ag2F", "film": "TiSi", "fit": 1}, "method": "One abrupt interface between two stoichiometric slabs in vacuum, at 0 K, with the film strained to the substrate. Indices are on the axes of each space group's standard setting. Each crystal was relaxed beforehand in r²SCAN+rVV10 in VASP. The learned potential PET-MAD ranked its faces and endings, and with D3 chose the arrangement, and but for magnetic metals and some other magnets set the film's thinning and inner displacements and each slab's far face, which DFT holds as they are. r²SCAN+rVV10 in our DFT code (PAW, 480 eV, dipole correction) relaxed up to 6 Å on each side of the interface, and the same atoms of each slab alone, for up to three pairs of endings. The values are those of the pair with the highest work of separation less the cost of its two cuts, which is the potential's less what the bare slabs gain in DFT.", "check_against_measurements": {"summary": "The works were compared with published values for 30 pairs. The 6 pairs of solid elements, whose values rest on estimated surface energies, were 0.27 J/m² off (root mean square), but the 24 of a metal on a carbide, nitride or boride, mostly measured as liquid drops and then raised by 28% (the median by which the solid metals' calculated surface energies exceed their liquids' measured surface tensions), were 1.3 J/m² too high on average, and their differences hardly beat predicting none (1.15 against 1.26 J/m²). The work functions of 41 faces, nearly all of elements, were 0.31 eV off, and 0.11 eV too low on average. Works between other compounds, and the distance, are unchecked. About a fifth of the library was added after this comparison: most of its magnets, ordered alloys and semimetals, every crystal of over 24 atoms, and those with Pr, Nd or a noble gas.", "properties": {"work of separation": {"bar": "missed, with an error in a change of 1.18 J/m², against a bar of 0.45 and 1.44 for predicting no change", "least_change_taken_as_resolved": "1.45 J/m²"}, "contact potential": {"bar": "missed, with an error in a change of 0.41 eV, against a bar of 0.30 and 0.82 for predicting no change", "least_change_taken_as_resolved": "0.45 eV"}}}, "warnings": ["Nothing tests how far the two crystals would react in time, or whether this interface could be grown. Other faces, endings or oxygen contents can give very different values."], "substrate": {"formula": "Ag2F", "space_group": "P-3m1", "lattice_lengths_A": [2.97, 2.97, 5.714], "face": "(01-11)", "cells_in_the_ending": 1, "outer_planes_before_relaxing": "Ag₂F, Ag₂F at 2.4 Å", "on_the_relaxed_bare_face": "each element's outermost atom lies at a depth of 0.0 Å for F and 0.1 Å for Ag", "bare_work_function_eV": 4.72}, "film": {"formula": "TiSi", "space_group": "Pnma", "lattice_lengths_A": [6.5, 3.627, 4.988], "face": "(001)", "cells_in_the_ending": 1, "outer_planes_before_relaxing": "TiSi, TiSi at 1.2 Å, TiSi at 2.5 Å", "on_the_relaxed_bare_face": "each element's outermost atom lies at a depth of 0.0 Å for Si and 0.1 Å for Ti", "note": "The lattice lengths are the unstrained crystal's, and the bare levels the strained film's.", "bare_work_function_eV": 3.94}, "fit": "4 cells of TiSi(001) on 5 of Ag₂F(01-11), with [120] along [5-1-4-3], in 93.0 Å² and 155 atoms; the film is strained by +2.4% and −3.6% in the plane and +0.2% along its normal", "values": {"work_of_separation_J_per_m2": 2.37, "shortest_distance_across_A": 1.93, "contact_potential_eV": -0.79}, "standard_errors": {}, "definitions": {"work_of_separation_J_per_m2": "The energy to part the interface into two relaxed slabs, with the film still strained.", "shortest_distance_across_A": "The shortest distance between an atom of the substrate and one of the film.", "contact_potential_eV": "The film's work function less the substrate's, on the bare faces that join."}, "search": ["the learned potential PET-MAD, with D3's dispersion, relaxed 32 placings, and has a work of separation of 2.64 J/m² for this one", "Ag₂F ends, before relaxing and in one cell of its face, in Ag₂F, Ag₂F at 2.4 Å", "TiSi ends, before relaxing and in one cell of its face, in TiSi, TiSi at 1.2 Å, TiSi at 2.5 Å"], "other_endings": [], "bonding": "shortest distance across 1.93 Å (Ti–F, the film's atom first); contacts within 1.17 times their covalent radii and 0.7 Å of both atoms' shortest: Ti–F 6.4 per nm² at 1.93–2.13 Å, Si–Ag 14.0 per nm² at 2.48–2.76 Å, Ti–Ag 6.4 per nm² at 2.98–3.23 Å", "structure": {"cell_A": [[-7.425, -6.266, 0.0], [7.425, -6.266, 0.0], [0.0, 0.0, 35.84]], "symbols": "Ag F Ag Ag F Ag Ag F Ag Ag F Ag Ag F Ag Ag F Ag Ag F Ag Ag F Ag Ag F Ag Ag F Ag Ag F Ag Ag F Ag Ag F Ag Ag F Ag Ag F Ag Ag F Ag Ag F Ag Ag F Ag Ag F Ag Ag F Ag Ag F Ag Ag F Ag Ag F Ag Ag F Ag Ag F Ag Ti Si Si Ti Ti Si Si Ti Ti Si Si Ti Ti Si Si Ti Ti Si Si Ti Ti Si Si Ti Ti Si Si Ti Ti Si Si Ti Ti Si Si Ti Ti Si Si Ti Ti Si Si Ti Ti Si Si Ti Ti Si Si Ti Ti Si Si Ti Ti Si Si Ti Ti Si Si Ti Ti Si Si Ti Ti Si Si Ti Ti Si Si Ti Ti Si Si Ti", "substrate_atoms": 75, "positions_from_the_learned_potential_A": [[4.46, -6.45, 6.73], [-1.48, -2.12, 6.58], [-2.98, -4.03, 6.81], [5.94, -7.43, 9.04], [-2.96, -3.06, 9.13], [-1.49, -5.03, 9.16], [4.45, -8.47, 11.39], [-1.48, -4.15, 11.45], [-2.97, -6.11, 11.52], [-1.47, -3.2, 13.66], [-2.95, -5.29, 13.88], [4.4, -7.21, 14.03], [-3.21, -3.92, 15.8], [-4.99, -5.82, 16.32], [-1.36, -1.97, 16.28], [0.0, -0.18, 6.73], [1.49, -2.12, 6.58], [-0.01, -4.03, 6.81], [-5.94, -7.43, 9.04], [0.0, -3.06, 9.13], [1.48, -5.03, 9.16], [0.0, -2.2, 11.39], [1.48, -4.15, 11.45], [-0.0, -6.11, 11.52], [1.47, -3.2, 13.66], [0.01, -5.37, 13.88], [-0.0, -0.84, 13.95], [0.0, -4.33, 15.87], [-1.96, -5.9, 16.38], [1.38, -1.98, 16.29], [1.49, -6.45, 6.73], [2.97, -8.38, 6.58], [1.48, -10.3, 6.81], [2.97, -7.43, 9.04], [1.49, -9.33, 9.13], [-4.46, -5.03, 9.16], [1.48, -8.47, 11.39], [-4.45, -4.15, 11.45], [-5.94, -6.11, 11.52], [2.9, -9.54, 13.58], [-5.93, -5.27, 13.79], [1.45, -7.29, 14.09], [1.48, -9.5, 16.03], [0.0, -12.24, 16.78], [3.44, -7.75, 16.96], [-4.45, -6.45, 6.73], [-2.97, -8.38, 6.58], [2.96, -4.03, 6.81], [-2.97, -7.43, 9.04], [2.97, -3.06, 9.13], [4.45, -5.03, 9.16], [-4.45, -8.47, 11.39], [4.45, -4.15, 11.45], [2.97, -6.11, 11.52], [-2.91, -9.53, 13.58], [2.96, -5.3, 13.89], [-4.39, -7.21, 14.04], [3.2, -3.95, 15.8], [1.94, -5.92, 16.39], [-3.42, -7.76, 16.96], [-1.48, -6.45, 6.73], [0.0, -8.38, 6.58], [-1.49, -10.3, 6.81], [0.0, -7.43, 9.04], [-1.48, -9.33, 9.13], [-0.01, -11.29, 9.16], [-1.48, -8.47, 11.39], [0.0, -10.42, 11.45], [5.94, -6.11, 11.52], [0.01, -9.63, 13.67], [5.94, -5.25, 13.8], [-1.46, -7.29, 14.1], [-1.48, -9.52, 16.02], [5.0, -5.82, 16.32], [-0.02, -7.45, 16.96], [-1.86, -2.04, 29.17], [-0.0, -0.39, 29.26], [-0.0, -3.61, 28.31], [-1.86, -5.38, 28.1], [-0.0, -1.28, 26.79], [-1.86, -3.04, 26.77], [-1.86, -6.16, 25.67], [-0.0, -4.4, 25.64], [-1.86, -2.21, 24.34], [-0.0, -0.45, 24.28], [-0.0, -3.59, 23.2], [-1.86, -5.34, 23.15], [-0.0, -1.29, 21.87], [-1.87, -3.02, 21.8], [-1.86, -6.13, 20.73], [-0.0, -4.38, 20.65], [-2.01, -2.26, 19.39], [0.0, -0.71, 19.34], [0.0, -3.39, 18.21], [-1.81, -5.23, 18.22], [1.85, -8.31, 29.17], [3.71, -6.66, 29.26], [-3.71, -3.61, 28.31], [-5.57, -5.38, 28.1], [3.71, -7.55, 26.79], [1.85, -9.31, 26.77], [-5.57, -6.16, 25.67], [-3.71, -4.4, 25.64], [1.86, -8.48, 24.34], [3.71, -6.72, 24.28], [-3.71, -3.59, 23.2], [-5.57, -5.35, 23.14], [3.7, -7.52, 21.83], [1.84, -9.29, 21.8], [-5.59, -6.19, 20.71], [-3.75, -4.4, 20.69], [1.84, -8.5, 19.39], [3.7, -6.65, 19.3], [-3.83, -3.69, 18.24], [-5.77, -5.47, 18.07], [1.85, -2.04, 29.17], [-3.71, -6.66, 29.26], [3.71, -3.61, 28.31], [1.85, -5.38, 28.1], [-3.71, -7.55, 26.79], [1.85, -3.04, 26.77], [1.85, -6.16, 25.67], [3.71, -4.4, 25.64], [1.86, -2.21, 24.34], [-3.71, -6.72, 24.28], [3.71, -3.59, 23.2], [1.86, -5.34, 23.15], [-3.7, -7.53, 21.83], [1.86, -3.02, 21.8], [1.85, -6.13, 20.73], [3.74, -4.4, 20.69], [2.01, -2.27, 19.39], [-3.7, -6.66, 19.3], [3.83, -3.7, 18.23], [1.8, -5.23, 18.22], [-1.86, -8.31, 29.17], [-0.0, -6.66, 29.26], [-0.0, -9.88, 28.31], [5.57, -5.38, 28.1], [-0.0, -7.55, 26.79], [-1.86, -9.31, 26.77], [5.57, -6.16, 25.67], [-0.0, -10.67, 25.64], [-1.86, -8.48, 24.34], [-0.0, -6.72, 24.28], [-0.0, -9.85, 23.2], [5.57, -5.35, 23.14], [-0.0, -7.52, 21.85], [-1.84, -9.29, 21.8], [5.59, -6.19, 20.71], [0.0, -10.69, 20.63], [-1.84, -8.5, 19.39], [-0.0, -6.68, 19.34], [-0.0, -9.78, 18.2], [5.78, -5.47, 18.07]], "relaxed_positions_A": [[4.46, -6.45, 6.73], [-1.48, -2.12, 6.58], [-2.98, -4.03, 6.81], [5.94, -7.43, 9.04], [-2.96, -3.06, 9.13], [-1.49, -5.03, 9.16], [4.45, -8.47, 11.39], [-1.48, -4.15, 11.45], [-2.97, -6.11, 11.52], [-1.47, -3.2, 13.67], [-2.94, -5.28, 13.87], [4.41, -7.21, 13.99], [-3.2, -3.88, 15.82], [-4.98, -5.84, 16.31], [-1.36, -1.93, 16.26], [0.0, -0.18, 6.73], [1.49, -2.12, 6.58], [-0.01, -4.03, 6.81], [-5.94, -7.43, 9.04], [0.0, -3.06, 9.13], [1.48, -5.03, 9.16], [0.0, -2.2, 11.39], [1.48, -4.15, 11.45], [0.0, -6.11, 11.52], [1.47, -3.2, 13.67], [-0.0, -5.33, 13.88], [-0.0, -0.85, 13.91], [0.0, -4.34, 15.9], [-2.0, -5.91, 16.38], [1.37, -1.93, 16.26], [1.49, -6.45, 6.73], [2.97, -8.38, 6.58], [1.48, -10.3, 6.81], [2.97, -7.43, 9.04], [1.49, -9.33, 9.13], [-4.46, -5.03, 9.16], [1.48, -8.47, 11.39], [-4.45, -4.15, 11.45], [-5.94, -6.11, 11.52], [2.92, -9.52, 13.58], [-5.93, -5.24, 13.79], [1.46, -7.27, 14.06], [1.47, -9.5, 16.03], [-0.0, -12.25, 16.79], [3.43, -7.78, 17.03], [-4.45, -6.45, 6.73], [-2.97, -8.38, 6.58], [2.96, -4.03, 6.81], [-2.97, -7.43, 9.04], [2.97, -3.06, 9.13], [4.45, -5.03, 9.16], [-4.45, -8.47, 11.39], [4.45, -4.15, 11.45], [2.97, -6.11, 11.52], [-2.92, -9.52, 13.59], [2.94, -5.28, 13.87], [-4.41, -7.2, 13.99], [3.2, -3.89, 15.82], [1.99, -5.92, 16.39], [-3.41, -7.79, 17.02], [-1.48, -6.45, 6.73], [0.0, -8.38, 6.58], [-1.49, -10.3, 6.81], [0.0, -7.43, 9.04], [-1.48, -9.33, 9.13], [-0.01, -11.29, 9.16], [-1.48, -8.47, 11.39], [0.0, -10.42, 11.45], [5.94, -6.11, 11.52], [0.0, -9.6, 13.67], [5.93, -5.23, 13.79], [-1.46, -7.27, 14.07], [-1.46, -9.52, 16.02], [4.98, -5.83, 16.31], [-0.01, -7.45, 17.02], [-1.86, -2.04, 29.24], [-0.0, -0.39, 29.33], [-0.0, -3.62, 28.38], [-1.86, -5.38, 28.17], [-0.0, -1.28, 26.86], [-1.86, -3.05, 26.84], [-1.86, -6.16, 25.74], [-0.0, -4.41, 25.71], [-1.86, -2.22, 24.41], [-0.0, -0.46, 24.35], [-0.0, -3.59, 23.27], [-1.86, -5.35, 23.21], [-0.0, -1.27, 21.92], [-1.87, -3.02, 21.84], [-1.85, -6.11, 20.76], [-0.0, -4.34, 20.68], [-2.01, -2.29, 19.41], [-0.0, -0.67, 19.36], [-0.0, -3.36, 18.19], [-1.8, -5.21, 18.21], [1.85, -8.31, 29.24], [3.71, -6.66, 29.33], [-3.71, -3.62, 28.38], [-5.57, -5.38, 28.17], [3.71, -7.55, 26.86], [1.85, -9.31, 26.84], [-5.57, -6.16, 25.74], [-3.71, -4.41, 25.71], [1.85, -8.48, 24.41], [3.71, -6.72, 24.35], [-3.71, -3.59, 23.27], [-5.57, -5.37, 23.19], [3.69, -7.52, 21.87], [1.84, -9.3, 21.85], [-5.58, -6.2, 20.73], [-3.75, -4.4, 20.73], [1.82, -8.51, 19.44], [3.69, -6.65, 19.32], [-3.86, -3.72, 18.26], [-5.77, -5.49, 18.04], [1.85, -2.04, 29.24], [-3.72, -6.66, 29.33], [3.71, -3.62, 28.38], [1.85, -5.38, 28.17], [-3.71, -7.55, 26.86], [1.85, -3.05, 26.84], [1.85, -6.16, 25.74], [3.71, -4.41, 25.71], [1.85, -2.22, 24.41], [-3.71, -6.72, 24.35], [3.71, -3.59, 23.27], [1.86, -5.35, 23.21], [-3.69, -7.52, 21.87], [1.87, -3.02, 21.84], [1.85, -6.11, 20.76], [3.75, -4.4, 20.73], [2.01, -2.29, 19.41], [-3.69, -6.65, 19.31], [3.85, -3.72, 18.26], [1.8, -5.21, 18.21], [-1.86, -8.31, 29.24], [-0.0, -6.66, 29.33], [-0.0, -9.88, 28.38], [5.57, -5.38, 28.17], [-0.0, -7.55, 26.86], [-1.86, -9.31, 26.84], [5.57, -6.16, 25.74], [-0.0, -10.67, 25.71], [-1.86, -8.48, 24.41], [-0.0, -6.72, 24.35], [-0.0, -9.86, 23.27], [5.57, -5.37, 23.19], [-0.0, -7.51, 21.88], [-1.84, -9.3, 21.85], [5.58, -6.2, 20.73], [-0.0, -10.71, 20.68], [-1.83, -8.51, 19.44], [-0.0, -6.63, 19.36], [-0.0, -9.82, 18.23], [5.77, -5.49, 18.04]], "largest_force_eV_per_A": 0.018}, "run_times": ["structure search with the learned potential PET-MAD and D3 (155 atoms): 234 s on 16 vCPUs (AMD EPYC).", "r²SCAN+rVV10 relaxation of a slab in our DFT code, 3 runs (75 to 155 atoms): 95 to 391 s each on 16 vCPUs (AMD EPYC, Intel Xeon).", "r²SCAN+rVV10 single point of a slab in our DFT code, 3 runs (75 to 155 atoms): 78 to 356 s each on 16 vCPUs (AMD EPYC, Intel Xeon)."]}